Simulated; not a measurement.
{"formula": "Au4SnP10", "space_group": "R3m", "property": "relaxed structure and formation energy", "method": {"name": "r²SCAN", "program": "dft", "known_error": "On compounds other than oxides and halides in our tests, it missed measured formation enthalpies by 0.06 eV per atom and volumes by 1.6% on average. Its competing phases and elements may have used any of our builds. Put on one zero, their energies agreed within 0.13 meV per atom in nine of ten, but about one magnetic run in fifty ended in another state."}, "notes": ["A learned potential took the relaxation's first steps, and DFT finished it. No distortion of lower symmetry was looked for, except any that an order of spins or orbitals brings, so the crystal may be unstable against one.", "The values with spin–orbit coupling rest on a further run, with no atom moved. All the others leave it out.", "The hull is built from a list of measured and predicted phases of these elements, in the same method. Most of those were relaxed by a learned potential and then loosely by DFT, which in a few left the potential's cell as it was.", "In our tests the cohesive energies of 22 transition metals missed by 0.4 eV per atom on average, and a compound carries its elements' errors in proportion.", "The states at the Fermi level are averaged over about 0.1 eV.", "A label such as Au1 counts that element's sites, in the structure's order.", "The formation energy is relative to fcc Au, grey Sn and black P (measured enthalpies usually start from red P or else from white P, which lies higher).", "Our list of phases has no other structure of this formula, so none was compared.", "r²SCAN puts grey tin, the reference for Sn, about 0.1 eV per atom too far below white tin, the metal (against the real difference in Mehl et al., arXiv:2010.07168). So a metal's formation energy can be about 0.1 eV too high for each Sn atom, as our fit to measured intermetallics also finds, with a wide scatter. That changes its energy above the hull only where elemental Sn is a competing phase."], "structure": {"cell": {"a": 7.433, "c": 18.408}, "sites": [["Au", "3a", 0, 0, 0], ["Au", "9b", 0.143, 0.857, 0.4637], ["Sn", "3a", 0, 0, 0.58], ["P", "3a", 0, 0, 0.1301], ["P", "9b", 0.1575, 0.8425, 0.3315], ["P", "9b", 0.1734, 0.8266, 0.8351], ["P", "9b", 0.1739, 0.8261, 0.9541]], "relaxed_in": "r²SCAN", "before_relaxation": {"source": "a calculated one, made by putting other elements into a structure from the Materials Project or the Crystallography Open Database and relaxing it with the learned potential PET-OMat", "space_group": "R3m", "cell": {"a": 7.477, "c": 18.606}, "sites": [["Au", "3a", 0, 0, 0], ["Au", "9b", 0.136, 0.864, 0.4639], ["Sn", "3a", 0, 0, 0.5841], ["P", "3a", 0, 0, 0.13], ["P", "9b", 0.1559, 0.8441, 0.331], ["P", "9b", 0.1722, 0.8278, 0.8343], ["P", "9b", 0.174, 0.826, 0.9527]]}}, "values": {"formation_energy_eV_per_atom": -0.13, "energy_above_hull_meV_per_atom": 1, "cohesive_energy_eV_per_atom": 3.52, "band_gap_eV": 0.0, "states_at_fermi_level_per_eV_per_atom": 0.03, "unenhanced_sommerfeld_coefficient_mJ_per_K2_per_mol_of_atoms": 0.06, "density_g_per_cm3": 6.88, "volume_Å3_per_atom": 19.57, "magnetic_order": "none", "formation_energy_with_spin_orbit_eV_per_atom": -0.14, "band_gap_with_spin_orbit_eV": 0.0, "states_at_fermi_level_with_spin_orbit_per_eV_per_atom": 0.03, "dimensions_of_bonding": 3, "is_polar": true, "nearest_neighbours_Å": {"P–P": 2.18, "Au–P": 2.39, "Sn–P": 2.75}, "neighbours": {"Au1": "4 P (3 at 2.39 and 1 at 2.40 Å) [AuP₄ tetrahedron]", "Au2": "3 P (1 at 2.44 and 2 at 2.45 Å) and 1 Sn at 2.82 Å [AuP₃, with angles of 104°]", "Sn": "3 P at 2.75 Å and 3 Au at 2.82 Å", "P1 and P4": "3 P at 2.18 to 2.20 Å and 1 Au at 2.39 to 2.40 Å", "P2": "2 P at 2.20 Å (108° apart), 1 Au at 2.44 Å and 1 Sn at 2.75 Å", "P3": "2 P at 2.18 and 2.19 Å (109° apart) and 2 Au at 2.45 Å"}, "shortest_distances_of_other_pairs_Å": {"Au–Au": 3.19}, "lowest_mixture_of_other_formulas": [{"formula": "Au3SnP7", "space_group": "P2_1/m", "share_of_atoms": 0.733, "formation_energy_eV_per_atom": -0.14, "structure_is_from": "the Materials Project"}, {"formula": "Au2P3", "space_group": "C2/m", "share_of_atoms": 0.137, "formation_energy_eV_per_atom": -0.166, "structure_is_from": "the Materials Project"}, {"formula": "AuP10", "space_group": "P-1", "share_of_atoms": 0.129, "formation_energy_eV_per_atom": -0.045, "structure_is_by_analogy": true}], "energy_above_that_mixture_meV_per_atom": 1}, "notes_on_the_results": {"notes": ["Through its 4 P, Au1 shares no corner. Through its 3 P, Au2 shares corners with 2 Au (Au–P–Au 120°) and 1 Sn. Through its 3 P, Sn shares corners with 3 Au.", "No moments survive from a start with parallel spins.", "It has no gap, as the valence and conduction bands overlap, by at least 0.61 eV.", "With spin–orbit coupling it has no gap, as the valence and conduction bands overlap by at least 0.52 eV. Without it there is none, as they overlap by at least 0.61 eV. The two overlaps come from different k-points, so a change in them needn't all be the coupling's."]}, "run_times": {"relaxation_and_ground_state": ["The learned potential PET-MAD, first guess at the structure, which DFT may not use (15 atoms): 9 s on 4 vCPUs (AMD EPYC).", "r²SCAN single point, 3 runs (15 atoms): from 20 s (3×3×3 k-mesh, spin-polarised) to 34 s (5×5×5 k-mesh, spin-polarised, light settings) on 4 vCPUs, summing to 74 s.", "r²SCAN single point (15 atoms, 7×7×7 k-mesh): 13 s on 16 vCPUs (AMD EPYC).", "r²SCAN relaxation (15 atoms, 5×5×5 k-mesh, 7 steps): 17 s on 16 vCPUs (AMD EPYC).", "r²SCAN single point with band energies, 2 runs (15 atoms, 196 k-points): 21 s (bands at 101 k-points) and 42 s (bands at 288 k-points) on 16 vCPUs (AMD EPYC).", "r²SCAN single point with band energies, 2 runs (15 atoms, 196 k-points): 26 s (bands at 6 k-points) and 30 s (bands at 15 k-points) on 4 vCPUs (AMD EPYC).", "r²SCAN single point with density of states (15 atoms, 4×4×4 k-mesh, 8×8×8 k-mesh for the density of states): 12 s on 16 vCPUs (AMD EPYC).", "r²SCAN+SOC single point with density of states (15 atoms, 4×4×4 k-mesh, 8×8×8 k-mesh for the density of states): 43 s on 16 vCPUs (AMD EPYC).", "r²SCAN+SOC single point with band energies (15 atoms, 4×4×4 k-mesh, bands at 10 k-points): 19 s on 16 vCPUs (AMD EPYC).", "Together these used 54 vCPU-minutes."]}}